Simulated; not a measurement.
{"formula": "Sr3CeS7", "space_group": "Imm2", "property": "spin–orbit splittings at the band edges", "method": {"name": "r²SCAN with spin–orbit coupling", "program": "dft", "known_error": "In our tests on 11 semiconductors with no atom heavier than tellurium, r²SCAN's split-off energies were typically 5% under the measured ones (in Carrier and Wei, arXiv:cond-mat/0403409), while its gaps are usually too narrow, and its spin splittings have had only one test against measurement (Sakano et al., arXiv:1205.3005)."}, "notes": ["The bands, and so the gap, were made self-consistent with spin–orbit coupling, with no atom moved.", "Coordinates of k are in the reciprocal axes of the conventional cell.", "The remaining notes are on the crystal's structure and ground state.", "r²SCAN leaves the 4f electron of trivalent Ce at the Fermi level, which can make an insulator a metal. A partly filled 4f shell has several states in r²SCAN, and a calculation can end in one that is up to 0.1 eV per atom above the lowest.", "The gap in r²SCAN+rVV10 is typically 20 to 30% too narrow, by our tests."], "caution": "The crystal's structure or ground state is in some doubt; see the notes after the results.", "structure": {"cell": {"a": 5.426, "b": 11.505, "c": 8.799}, "sites": [["Sr", "2a", 0, 0, 0], ["Sr", "4d", 0, 0.261, 0.2952], ["Ce", "2b", 0, 0.5, 0.9084], ["S", "2a", 0, 0, 0.3452], ["S", "4c", 0.3076, 0, 0.709], ["S", "4d", 0, 0.2638, 0.9494], ["S", "4d", 0, 0.4095, 0.6042]], "relaxed_in": "r²SCAN+rVV10", "starting_structure": "a calculated one, made by putting other elements into a structure from the Materials Project or the Crystallography Open Database and relaxing it with the learned potential PET-OMat"}, "values": {"r²SCAN_gap_without_the_coupling_eV": 1.12, "r²SCAN_gap_with_the_coupling_eV": 0.97, "valence_top_at": "near k = (0.52, 0, 0)", "conduction_bottom_at": "near k = (0.23, 0, 0.5)", "valence_spin_splitting_meV": 8, "conduction_spin_splitting_meV": 110}, "ground_state": {"method": "r²SCAN+rVV10", "program": "dft", "energy_above_hull_meV_per_atom": 3, "magnetic_order": "none"}, "notes_on_the_results": {"notes": ["Without the coupling, the conduction edge at the zone-boundary point k = (0.5, 0.5, 0.5) has three levels within 105 meV. With it, the second pair of levels there lies 75 meV higher than the first, and the third 167 meV higher. The closest fit to one threefold level has a split-off energy of 102 meV, with the reverse of the coupling's sign in p orbitals. That doesn't count as a value, since they may be unrelated f levels of Ce.", "Without the coupling, the valence edge isn't a threefold level that lies clear of the other bands, so it gets no split-off energy.", "Spins at the valence edge: the band's two branches lie 7.8 meV apart. The edge is a valley away from the k-points at which time reversal makes them meet, so it has no linear coefficient.", "Spins at the conduction edge: the next level's spin isn't opposed to the edge's. The edge and the nearest level with an opposed spin lie 113 meV apart, with their spins along [0 1 0]. The edge is a valley away from the k-points at which time reversal makes them meet, so it has no linear coefficient. Of such points the band comes nearest to the edge at the zone-boundary point k = (0.5, 0, 0.5), 47 meV higher, near which its branches part by 2αk, with α of 0.13 eV Å along [3 0 −1], 0.07 along [0 1 0], and next to nothing at right angles to both.", "The remaining notes are on the crystal's structure and ground state.", "Its Ce comes out tetravalent, with no moment, which is doubtful in a compound without N, O, F or Cl: in our tests Ce was trivalent in all 30 such compounds that had a gap and a measured structure, though most of their formulas ask for that. So the real crystal, if it exists, may have moments on Ce, and then a narrower gap or none, whatever the method's usual error."]}, "run_times": {"this_property": ["r²SCAN single point, 2 runs (11 atoms): 7 s (45 k-points) and 20 s (192 k-points) on 4 vCPUs (Intel Xeon).", "r²SCAN single point with band energies, 2 runs (11 atoms, 45 k-points): 15 s (bands at 43 k-points) and 20 s (bands at 56 k-points) on 4 vCPUs (Intel Xeon).", "r²SCAN+SOC single point with band energies (11 atoms, 45 k-points, with a search for the band edges over many further k-points): 35 s on 16 vCPUs (Intel Xeon).", "Together these used 13 vCPU-minutes."]}}